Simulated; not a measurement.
{"formula": "Mg2Sn", "space_group": "Fm-3m", "property": "relaxed structure and ground state", "method": {"name": "vdW-DF2", "program": "VASP 6.6.1", "in_general": "The crystal is relaxed with density functional theory in VASP, a plane-wave PAW code, using vdW-DF2, a nonlocal van der Waals functional, with spin. DFT starts from a learned potential's guess (PET-MAD or PET-OMat) where that lies near the starting structure, and from the starting structure too where the guess goes far. A few collinear magnetic orders are tried wherever a moment survives, and the relaxation keeps the starting symmetry unless such an order lowers it. All this is at 0 K, for perfectly ordered crystals, without zero-point energy, spin–orbit coupling or a Hubbard U. VASP gives the energies, forces and stresses, and our own optimiser moves the atoms and the cell, with the stress corrected for the finite cutoff."}, "structure": {"cell": {"a": 6.931}, "sites": [["Mg", "8c", 0.25, 0.25, 0.25], ["Sn", "4a", 0, 0, 0]], "relaxed_in": "vdW-DF2", "starting_structure": "a measured one from the Crystallography Open Database", "before_relaxation": {"space_group": "Fm-3m", "cell": {"a": 6.759}, "sites": [["Mg", "8c", 0.25, 0.25, 0.25], ["Sn", "4a", 0, 0, 0]]}}, "values": {"volume_Å3_per_atom": 27.75, "density_g_per_cm3": 3.34, "formation_energy_eV_per_atom": -0.2, "band_gap_eV": 0.0, "magnetic_order": "none"}, "measured": ["Measured at an unlisted temperature: a = 6.759 Å (Brauer and Tiesler, Zeitschrift für anorganische und allgemeine Chemie 262, 319, 1950; COD 1537878). The relaxed volume is 7.8% larger."], "notes_on_the_results": {"notes": ["Relaxed Mg₂Sn: space group Fm-3m, 3 atoms in the primitive cell, 27.75 Å³ per atom, 3.34 g/cm³", "Neighbours: Mg has 4 Sn at 3.00 Å and 6 Mg at 3.47 Å. Sn has 8 Mg at 3.00 Å [cube].", "Formation energy: −0.200 eV per atom, from hcp Mg (space group P6_3/mmc) and grey Sn (space group Fd-3m).", "Magnetism: no moments survive from a start with parallel spins.", "Band gap (vdW-DF2): none, as the valence and conduction bands overlap, by at least 0.38 eV. The density of states at the Fermi level, averaged over about 0.1 eV, is 0.13 per eV per atom."]}, "run_times": {"this_calculation": ["VASP, vdW-DF2 single point (3 atoms, 4×4×4 k-mesh, spin-polarised, light settings): 17 s on 16 vCPUs (Intel Xeon).", "The learned potential PET-OMat, finite-difference Hessian to precondition DFT's relaxation, 2 runs (3 atoms): 8 s each on 4 vCPUs (AMD EPYC).", "VASP, vdW-DF2 relaxation, 2 runs (3 atoms, 3 steps): 40 s (6×6×6 k-mesh) and 90 s (11×11×11 k-mesh) on 16 vCPUs (AMD EPYC).", "VASP, vdW-DF2 single point with band energies (3 atoms, 8×8×8 k-mesh, bands at 265 k-points): 58 s on 16 vCPUs (AMD EPYC).", "Together these used 56 vCPU-minutes."]}}